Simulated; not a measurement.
{"material": "Ti₂N on InGaP₂(001)", "family": "metallic compounds on III–V and II–VI semiconductors", "design": {"semiconductor": "InGaP2", "face": "(001)", "contact": "Ti2N"}, "name": "Ti₂N on InGaP₂(001)", "semiconductor": "InGaP2", "semiconductor_face": "(001)", "contact": "Ti2N", "contact_structure": "relaxed from COD 1100031", "contact_space_group": "P4_2/mnm", "spin": "none, so any magnetic order is left out", "terminating_element": null, "segregated_element": null, "method": "Periodic cells of alternating semiconductor and contact, each with two interfaces and its own orientation of the contact, which takes the strain. The learned potential PET-MAD chose each cell's endings and arrangement. Our DFT code then relaxed all but the semiconductor's middle in r²SCAN (PAW, 480 eV). A barrier joins r²SCAN's Fermi level to the bulk's HSE06 band edges through the electrostatic potential in that middle, with spin–orbit coupling in the valence edge. It and the interface energy are means of the cell's two interfaces. The interface energy is against the bulk semiconductor and the strained contact, whose strain energy is the learned potential's, at the chemical potentials given, which are in the middle of any range that is left free, and against the pure element for any added atoms. That with no reservoir has each cell at the potentials that favour it least, of those that the two crystals allow with the difference between the two mixed elements held as given. A relaxation has settled once its forces are under 0.12 eV/Å and the next step promises under 0.03 eV, or once they are under 0.35 eV/Å and two steps have gained under 0.03 eV.", "check_against_measurements": {"summary": "This method failed its comparison with measurements on such contacts. Against 47 published barriers of cleanly laid contacts on III–V crystals, nearly all pure metals and two on an antimony-covered face, it was 0.30 eV off (root mean square), and 0.19 eV too low on average. The difference between two contacts on one crystal was 0.22 eV off, which is worse than the 0.17 eV of predicting none, though the difference between two semiconductors under one metal did beat that. These compounds, the ordered alloys and interface energies are unchecked. So these values are this method's, and aren't known to be a real contact's.", "properties": {}}, "notes": ["every interface is clean and at 0 K; the search lets the outer 3 to 4 Å of each crystal mix, which for a reactive metal can take up most or all of the contact, as that may be only 11 Å thick", "the search is short and can miss the lowest arrangement, and the barriers have no image lowering or band bending", "the k-mesh is shifted to leave out the zone's centre, so states at a band's very edge aren't sampled; a negative barrier means that the Fermi level lies in the band, and its size is rough", "VASP supplied the band edges' small steps from the k-mesh to the true extrema, and the spin–orbit shift", "the two mixed elements' chemical potentials differ as the energies of formation of InP and GaP do, or as nearly as the contact allows", "InGaP₂ is an ordered crystal, which stands for the alloy with equal parts"], "caution": "Some of these results are doubtful; see the notes after them.", "electron_barrier_eV": 0.74, "hole_barrier_eV": 0.99, "hse06_band_gap_eV": 1.73, "interface_energy_J_per_m2": 0.46, "interface_energy_with_no_reservoir_J_per_m2": 1.17, "values_are": "means over the cells", "cells_without_a_result": 0, "barrier_standard_error_eV": 0.1, "barrier_standard_error_is": "from the 0.14 eV by which such a contact's cells usually scatter", "chemical_potentials_against_the_elements_eV": {"In": -0.35, "Ga": -0.64, "P": -0.35, "Ti": -1.1, "N": -2.2}, "cells": [{"contact_face": "(110)", "contact_strains_percent": [5.4, -4.0], "area_angstrom2": 64.1, "formula": "Ga16In16N19P37Ti42", "electron_barrier_eV": 0.83, "hole_barrier_eV": 0.9, "interface_energy_J_per_m2": 0.01, "rough_electron_barriers_at_the_semiconductors_upper_and_lower_faces_from_the_field_in_its_middle_eV": [0.74, 0.92], "k_mesh": [4, 4, 1], "largest_force_eV_per_angstrom": 0.054, "relaxation_settled": true, "thickest_mixed_layer_angstrom": 0.0, "contact_atoms": 61, "contact_atoms_over_3.6_angstrom_from_the_semiconductors": 27, "structure_from_the_learned_potential": {"lattice_angstrom": [[-8.004, 0.0, 0.0], [-4.002, -8.004, 0.0], [-1.138, -0.01, 36.178]], "species": ["Ti", "Ti", "N", "Ti", "Ti", "N", "N", "Ti", "Ti", "N", "N", "N", "Ti", "Ti", "Ti", "Ti", "Ti", "Ti", "P", "P", "P", "P", "In", "In", "In", "In", "P", "P", "P", "P", "Ga", "Ga", "Ga", "Ga", "P", "P", "P", "P", "In", "In", "In", "In", "P", "P", "P", "P", "Ga", "Ga", "Ga", "Ga", "P", "P", "P", "P", "In", "In", "In", "In", "P", "P", "P", "P", "Ga", "Ga", "Ga", "Ga", "P", "P", "P", "P", "In", "In", "In", "In", "P", "P", "P", "P", "Ga", "Ga", "Ga", "Ga", "P", "P", "P", "P", "P", "Ti", "Ti", "Ti", "N", "Ti", "Ti", "Ti", "N", "Ti", "N", "Ti", "N", "Ti", "N", "N", "N", "Ti", "Ti", "Ti", "Ti", "Ti", "Ti", "Ti", "Ti", "Ti", "Ti", "Ti", "Ti", "Ti", "Ti", "Ti", "N", "N", "N", "N", "N", "N", "Ti", "Ti", "Ti", "Ti", "Ti", "Ti"], "cartesian_positions_angstrom": [[-2.782, -1.944, -14.368], [-5.46, -6.142, -14.623], [-10.096, -8.043, -14.469], [-8.11, -0.806, -14.525], [-8.119, -7.301, -14.361], [-7.472, -5.394, -14.428], [-8.787, -2.704, -14.419], [-6.747, -3.513, -14.508], [-9.497, -4.591, -14.333], [-6.105, -8.039, -14.415], [-4.73, -2.694, -14.368], [-3.471, -5.417, -14.395], [-4.172, -4.108, -13.008], [-5.621, -1.421, -12.963], [-10.616, -6.687, -12.971], [-7.585, -5.462, -12.362], [-8.629, -2.635, -12.374], [-6.059, -7.996, -12.335], [-8.423, -7.694, -11.876], [-7.748, -0.456, -11.961], [-6.304, -3.505, -11.8], [-9.983, -4.56, -11.762], [-2.105, -1.635, -9.964], [-5.904, -6.322, -10.001], [-9.931, -6.383, -9.778], [-6.049, -1.616, -9.806], [-8.108, -1.99, -8.358], [-4.004, -6.001, -8.35], [-7.88, -5.997, -8.344], [-4.003, -2.001, -8.334], [-8.001, -3.991, -7.046], [-3.998, -4.0, -7.033], [-7.984, -7.997, -7.007], [-0.017, -0.002, -7.013], [-1.994, -4.005, -5.726], [-6.001, -4.001, -5.725], [-6.002, 0.001, -5.726], [-5.999, -8.006, -5.699], [-10.005, -6.003, -4.164], [-6.003, -6.003, -4.164], [-6.003, -2.001, -4.164], [-2.001, -2.001, -4.164], [-8.004, -6.003, -2.616], [-4.002, -6.003, -2.616], [-4.002, -2.001, -2.616], [-8.004, -2.001, -2.616], [-8.004, -4.002, -1.308], [-4.002, -4.002, -1.308], [-8.004, -8.004, -1.308], [0.0, 0.0, -1.308], [-2.001, -4.002, 0.0], [-6.003, -4.002, 0.0], [-6.003, 0.0, 0.0], [-6.003, -8.004, 0.0], [-10.005, -6.003, 1.549], [-6.003, -6.003, 1.549], [-6.003, -2.001, 1.549], [-2.001, -2.001, 1.549], [-8.004, -6.003, 3.098], [-4.002, -6.003, 3.098], [-4.002, -2.001, 3.098], [-8.004, -2.001, 3.098], [-8.004, -4.002, 4.406], [-4.002, -4.002, 4.406], [-8.004, -8.004, 4.406], [0.0, 0.0, 4.406], [-2.002, -4.012, 5.742], [-6.002, -4.018, 5.714], [-5.999, -0.042, 5.698], [-6.007, -7.959, 5.708], [-10.005, -6.072, 7.247], [-5.983, -2.035, 7.264], [-2.034, -1.944, 7.236], [-6.012, -5.978, 7.304], [-8.008, -1.956, 8.794], [-8.025, -6.001, 8.856], [-4.008, -2.031, 8.852], [-3.995, -6.053, 8.864], [-3.185, -4.056, 9.87], [-8.691, -3.923, 9.912], [-7.99, -7.996, 10.18], [-7.928, -0.044, 10.2], [-10.109, -7.675, 11.75], [-1.553, -0.752, 12.03], [-3.424, -4.956, 12.22], [-7.999, -3.366, 12.198], [-6.701, -6.172, 12.259], [-9.1, -5.599, 12.716], [-2.66, -2.826, 12.763], [-3.98, -0.359, 12.802], [-4.642, -2.227, 12.956], [-4.339, -6.891, 13.274], [-5.495, -4.099, 13.323], [-6.687, -1.526, 13.348], [-7.611, -0.224, 14.717], [-1.606, -0.958, 14.623], [-8.981, -5.536, 14.764], [-8.313, -3.63, 14.665], [-2.318, -2.858, 14.77], [-6.966, -6.319, 14.689], [-4.982, -5.542, 14.78], [-3.637, -0.196, 14.837], [-6.353, -2.914, 14.849], [-2.993, -4.774, 14.917], [-9.669, -7.423, 15.032], [-4.337, -2.09, 15.031], [-4.386, -6.93, 16.185], [-5.74, -4.27, 16.22], [-7.1, -1.586, 16.211], [-8.669, -5.398, 16.857], [-1.985, -2.739, 16.852], [-3.315, -0.068, 16.884], [-3.429, -4.908, 18.081], [-4.759, -2.238, 18.09], [-10.096, -7.58, 18.068], [-7.436, -3.356, 18.49], [-0.764, -0.68, 18.458], [-6.107, -6.017, 18.471], [-5.43, -4.127, 18.284], [-6.77, -1.466, 18.276], [-4.1, -6.796, 18.259], [-9.436, -4.123, 18.27], [-2.753, -1.462, 18.273], [-8.104, -6.788, 18.272], [-8.873, -5.51, 19.679], [-2.171, -2.831, 19.686], [-3.517, -0.172, 19.687], [-5.161, -4.018, 20.353], [-6.485, -1.37, 20.343], [-3.841, -6.679, 20.33]]}, "structure_relaxed_in_r2scan": {"lattice_angstrom": [[-8.004, 0.0, 0.0], [-4.002, -8.004, 0.0], [-1.462, -0.179, 36.118]], "species": ["Ti", "Ti", "N", "Ti", "Ti", "N", "N", "Ti", "Ti", "N", "N", "N", "Ti", "Ti", "Ti", "Ti", "Ti", "Ti", "P", "P", "P", "P", "In", "In", "In", "In", "P", "P", "P", "P", "Ga", "Ga", "Ga", "Ga", "P", "P", "P", "P", "In", "In", "In", "In", "P", "P", "P", "P", "Ga", "Ga", "Ga", "Ga", "P", "P", "P", "P", "In", "In", "In", "In", "P", "P", "P", "P", "Ga", "Ga", "Ga", "Ga", "P", "P", "P", "P", "In", "In", "In", "In", "P", "P", "P", "P", "Ga", "Ga", "Ga", "Ga", "P", "P", "P", "P", "P", "Ti", "Ti", "Ti", "N", "Ti", "Ti", "Ti", "N", "Ti", "N", "Ti", "N", "Ti", "N", "N", "N", "Ti", "Ti", "Ti", "Ti", "Ti", "Ti", "Ti", "Ti", "Ti", "Ti", "Ti", "Ti", "Ti", "Ti", "Ti", "N", "N", "N", "N", "N", "N", "Ti", "Ti", "Ti", "Ti", "Ti", "Ti"], "cartesian_positions_angstrom": [[-2.688, -1.913, -14.421], [-5.371, -6.115, -14.471], [-10.024, -8.013, -14.406], [-8.04, -0.752, -14.417], [-8.019, -7.28, -14.38], [-7.394, -5.366, -14.37], [-8.67, -2.663, -14.37], [-6.66, -3.494, -14.386], [-9.401, -4.538, -14.352], [-6.027, -8.015, -14.361], [-4.657, -2.646, -14.345], [-3.392, -5.385, -14.349], [-4.041, -4.027, -12.971], [-5.536, -1.389, -12.943], [-10.529, -6.644, -12.947], [-7.517, -5.453, -12.32], [-8.548, -2.577, -12.327], [-6.023, -8.016, -12.289], [-8.368, -7.689, -11.811], [-7.682, -0.355, -11.833], [-6.19, -3.526, -11.752], [-9.882, -4.498, -11.744], [-2.154, -1.696, -9.975], [-5.853, -6.316, -9.989], [-9.906, -6.389, -9.81], [-6.097, -1.616, -9.818], [-8.134, -2.013, -8.348], [-3.962, -6.012, -8.336], [-7.867, -5.992, -8.348], [-4.047, -2.0, -8.33], [-8.004, -4.003, -7.042], [-4.004, -4.006, -7.03], [-7.987, -7.987, -7.02], [-0.024, -0.02, -7.02], [-2.001, -4.004, -5.722], [-6.006, -4.002, -5.72], [-6.006, 0.001, -5.725], [-6.008, -8.004, -5.697], [-10.005, -6.003, -4.164], [-6.003, -6.003, -4.164], [-6.003, -2.001, -4.164], [-2.001, -2.001, -4.164], [-8.004, -6.003, -2.616], [-4.002, -6.003, -2.616], [-4.002, -2.001, -2.616], [-8.004, -2.001, -2.616], [-8.004, -4.002, -1.308], [-4.002, -4.002, -1.308], [-8.004, -8.004, -1.308], [0.0, 0.0, -1.308], [-2.001, -4.002, 0.0], [-6.003, -4.002, 0.0], [-6.003, 0.0, 0.0], [-6.003, -8.004, 0.0], [-10.005, -6.003, 1.549], [-6.003, -6.003, 1.549], [-6.003, -2.001, 1.549], [-2.001, -2.001, 1.549], [-8.004, -6.003, 3.098], [-4.002, -6.003, 3.098], [-4.002, -2.001, 3.098], [-8.004, -2.001, 3.098], [-8.004, -4.002, 4.406], [-4.002, -4.002, 4.406], [-8.004, -8.004, 4.406], [0.0, 0.0, 4.406], [-1.999, -3.994, 5.747], [-6.007, -4.008, 5.712], [-6.001, -0.032, 5.701], [-6.005, -7.953, 5.709], [-9.999, -6.06, 7.254], [-5.994, -2.029, 7.27], [-2.011, -1.928, 7.256], [-6.006, -5.968, 7.308], [-7.992, -1.933, 8.828], [-8.014, -5.994, 8.852], [-4.013, -2.007, 8.834], [-3.99, -6.016, 8.866], [-3.184, -4.017, 9.886], [-8.676, -3.927, 9.933], [-7.966, -8.0, 10.142], [-7.875, 0.004, 10.22], [-10.075, -7.698, 11.802], [-1.474, -0.801, 12.084], [-3.35, -5.004, 12.178], [-7.916, -3.43, 12.23], [-6.661, -6.163, 12.276], [-9.054, -5.588, 12.75], [-2.602, -2.849, 12.745], [-3.923, -0.381, 12.748], [-4.566, -2.271, 12.921], [-4.276, -6.93, 13.292], [-5.439, -4.146, 13.301], [-6.648, -1.588, 13.338], [-7.545, -0.252, 14.728], [-1.556, -0.993, 14.679], [-8.92, -5.548, 14.754], [-8.237, -3.653, 14.754], [-2.28, -2.897, 14.741], [-6.891, -6.34, 14.755], [-4.902, -5.562, 14.771], [-3.59, -0.215, 14.787], [-6.264, -2.937, 14.833], [-2.924, -4.811, 14.866], [-9.606, -7.448, 14.897], [-4.275, -2.111, 14.955], [-4.278, -6.932, 16.162], [-5.608, -4.271, 16.201], [-6.971, -1.581, 16.183], [-8.82, -5.514, 16.837], [-2.133, -2.855, 16.834], [-3.455, -0.172, 16.852], [-3.514, -4.979, 18.21], [-4.848, -2.307, 18.218], [-10.187, -7.645, 18.194], [-7.533, -3.439, 18.318], [-0.855, -0.77, 18.307], [-6.199, -6.108, 18.32], [-5.516, -4.206, 18.277], [-6.851, -1.54, 18.26], [-4.185, -6.871, 18.249], [-9.524, -4.205, 18.257], [-2.84, -1.538, 18.258], [-8.193, -6.871, 18.259], [-8.896, -5.554, 19.678], [-2.182, -2.878, 19.68], [-3.536, -0.213, 19.663], [-5.475, -4.185, 20.347], [-6.812, -1.528, 20.333], [-4.142, -6.844, 20.328]]}}, {"contact_face": "(111)", "contact_strains_percent": [3.4, -3.9], "area_angstrom2": 96.1, "formula": "Ga24In24N34P55Ti73", "electron_barrier_eV": 0.66, "hole_barrier_eV": 1.08, "interface_energy_J_per_m2": 0.91, "rough_electron_barriers_at_the_semiconductors_upper_and_lower_faces_from_the_field_in_its_middle_eV": [0.53, 0.79], "k_mesh": [6, 2, 1], "largest_force_eV_per_angstrom": 0.041, "relaxation_settled": true, "thickest_mixed_layer_angstrom": 1.5, "contact_atoms": 107, "contact_atoms_over_3.6_angstrom_from_the_semiconductors": 68, "structure_from_the_learned_potential": {"lattice_angstrom": [[4.002, 4.002, 0.0], [-12.006, 12.006, 0.0], [-2.612, 1.264, 37.958]], "species": ["Ti", "Ti", "Ti", "Ti", "Ti", "Ti", "N", "N", "N", "Ti", "Ti", "Ti", "Ti", "Ti", "Ti", "N", "N", "N", "Ti", "Ti", "Ti", "Ti", "Ti", "N", "N", "N", "Ti", "Ti", "N", "Ti", "Ti", "Ti", "Ti", "Ti", "P", "P", "P", "P", "P", "P", "P", "In", "In", "In", "In", "In", "In", "P", "P", "P", "P", "P", "P", "Ga", "Ga", "Ga", "Ga", "Ga", "Ga", "P", "P", "P", "P", "P", "P", "In", "In", "In", "In", "In", "In", "P", "P", "P", "P", "P", "P", "Ga", "Ga", "Ga", "Ga", "Ga", "Ga", "P", "P", "P", "P", "P", "P", "In", "In", "In", "In", "In", "In", "P", "P", "P", "P", "P", "P", "Ga", "Ga", "Ga", "Ga", "Ga", "Ga", "P", "P", "P", "P", "P", "P", "In", "In", "In", "In", "In", "In", "P", "P", "P", "P", "P", "P", "Ga", "Ga", "Ga", "Ga", "Ga", "Ti", "Ga", "P", "P", "P", "P", "P", "P", "Ti", "Ti", "Ti", "Ti", "Ti", "Ti", "Ti", "Ti", "N", "N", "Ti", "N", "Ti", "Ti", "Ti", "N", "N", "N", "Ti", "Ti", "Ti", "Ti", "Ti", "Ti", "N", "N", "N", "Ti", "Ti", "Ti", "Ti", "Ti", "Ti", "N", "N", "N", "Ti", "Ti", "Ti", "Ti", "Ti", "Ti", "N", "N", "N", "Ti", "Ti", "Ti", "Ti", "Ti", "Ti", "N", "N", "N", "Ti", "Ti", "Ti", "Ti", "Ti", "Ti", "N", "N", "N", "Ti", "Ti", "Ti", "Ti", "Ti", "Ti", "N", "N", "N"], "cartesian_positions_angstrom": [[-7.262, 9.467, -15.901], [-6.002, 6.752, -15.915], [-8.687, 12.095, -15.833], [2.089, 2.82, -15.786], [-0.567, 8.124, -15.793], [0.625, 5.446, -15.775], [-2.512, 8.726, -15.701], [-9.209, 10.055, -15.663], [0.123, 3.401, -15.63], [-7.168, 14.638, -15.542], [-1.848, 3.935, -15.498], [-4.485, 9.302, -15.552], [-5.758, 12.021, -15.558], [-3.029, 6.67, -15.545], [-0.4, 1.358, -15.495], [-6.177, 8.362, -14.64], [-8.72, 13.741, -14.487], [0.594, 7.066, -14.398], [-2.402, 8.776, -13.626], [-9.041, 10.049, -13.586], [0.278, 3.448, -13.536], [-3.687, 11.456, -13.568], [-10.342, 12.913, -13.534], [-5.626, 12.017, -13.503], [-2.994, 6.745, -13.49], [-0.259, 1.453, -13.439], [-4.789, 7.527, -13.396], [-1.058, 6.272, -13.398], [-4.19, 9.486, -13.372], [-6.083, 10.054, -13.369], [3.258, 3.456, -13.247], [-7.462, 12.72, -13.24], [-3.518, 4.788, -13.212], [1.875, 6.019, -13.096], [-1.543, 4.145, -12.002], [-6.827, 14.773, -11.945], [-7.548, 9.346, -11.582], [-9.113, 12.138, -11.539], [1.677, 3.954, -11.518], [-6.278, 7.556, -11.556], [-1.12, 8.1, -11.51], [-1.836, 5.962, -10.046], [-1.993, 2.128, -10.02], [-9.945, 14.01, -9.852], [-6.144, 10.663, -9.782], [-5.995, 13.479, -9.768], [-2.023, 9.81, -9.763], [-3.886, 6.022, -8.433], [-0.021, 1.98, -8.412], [-4.089, 9.951, -8.354], [0.063, 6.022, -8.373], [-8.006, 14.021, -8.254], [-8.054, 10.047, -8.206], [-7.966, 7.99, -7.015], [-8.076, 12.031, -6.928], [-3.953, 4.025, -7.068], [-3.981, 7.982, -7.033], [-0.033, 0.018, -7.02], [0.024, 3.999, -7.077], [-5.998, 12.0, -5.711], [-10.073, 12.022, -5.676], [-1.959, 8.012, -5.746], [-5.971, 7.98, -5.716], [1.979, 4.007, -5.721], [-1.969, 4.002, -5.745], [-6.003, 10.005, -4.164], [-10.005, 10.005, -4.164], [-2.001, 6.003, -4.164], [-6.003, 6.003, -4.164], [-10.005, 14.007, -4.164], [-2.001, 2.001, -4.164], [-4.002, 10.005, -2.616], [-8.004, 10.005, -2.616], [0.0, 6.003, -2.616], [-4.002, 6.003, -2.616], [-8.004, 14.007, -2.616], [0.0, 2.001, -2.616], [-8.004, 8.004, -1.308], [-8.004, 12.006, -1.308], [-4.002, 4.002, -1.308], [-4.002, 8.004, -1.308], [0.0, 0.0, -1.308], [0.0, 4.002, -1.308], [-6.003, 12.006, 0.0], [-10.005, 12.006, 0.0], [-2.001, 8.004, 0.0], [-6.003, 8.004, 0.0], [2.001, 4.002, 0.0], [-2.001, 4.002, 0.0], [-6.003, 10.005, 1.549], [-10.005, 10.005, 1.549], [-2.001, 6.003, 1.549], [-6.003, 6.003, 1.549], [-10.005, 14.007, 1.549], [-2.001, 2.001, 1.549], [-4.002, 10.005, 3.098], [-8.004, 10.005, 3.098], [0.0, 6.003, 3.098], [-4.002, 6.003, 3.098], [-8.004, 14.007, 3.098], [0.0, 2.001, 3.098], [-8.004, 8.004, 4.406], [-8.004, 12.006, 4.406], [-4.002, 4.002, 4.406], [-4.002, 8.004, 4.406], [0.0, 0.0, 4.406], [0.0, 4.002, 4.406], [-6.022, 11.978, 5.688], [-10.017, 12.074, 5.729], [-1.969, 8.03, 5.718], [-6.008, 7.921, 5.688], [2.008, 4.032, 5.763], [-1.997, 3.958, 5.758], [-6.072, 14.017, 7.152], [-6.096, 9.93, 7.157], [-1.93, 6.018, 7.198], [-6.005, 5.99, 7.332], [1.992, 2.055, 7.341], [-1.912, 1.994, 7.384], [-4.141, 9.852, 8.707], [-8.11, 9.858, 8.702], [-3.882, 6.047, 8.832], [-7.946, 13.964, 8.838], [0.061, 2.148, 9.024], [0.002, 5.927, 8.974], [-4.362, 11.815, 9.928], [-7.882, 11.835, 9.947], [-11.745, 12.014, 10.052], [-3.345, 4.014, 10.18], [-4.335, 8.033, 10.279], [-1.942, 6.523, 10.528], [-0.34, 4.098, 10.662], [-6.557, 7.824, 11.316], [-1.612, 8.789, 11.356], [-9.695, 11.881, 11.416], [-6.195, 11.4, 11.569], [2.68, 4.21, 11.736], [-3.635, 5.756, 12.183], [-0.458, 2.393, 12.931], [-4.298, 10.626, 12.971], [-1.578, 4.985, 13.011], [-5.682, 13.414, 13.009], [-3.049, 7.885, 13.027], [-11.325, 11.805, 13.087], [-9.581, 14.178, 13.228], [-0.192, 7.591, 13.236], [-2.266, 3.042, 13.247], [-7.604, 13.843, 13.263], [-6.783, 9.211, 13.273], [-4.844, 8.68, 13.312], [-5.566, 6.568, 13.312], [-8.045, 11.851, 13.363], [1.161, 5.063, 13.401], [-4.422, 12.279, 14.214], [0.805, 1.477, 14.258], [-1.764, 6.828, 14.28], [-3.361, 5.925, 15.212], [-2.153, 3.211, 15.284], [-7.521, 13.916, 15.304], [-4.746, 8.595, 15.303], [-5.988, 11.381, 15.307], [3.281, 4.632, 15.374], [-5.313, 6.537, 15.396], [1.318, 5.156, 15.45], [-7.982, 11.88, 15.438], [-9.977, 12.409, 15.549], [0.806, 3.113, 15.588], [-8.481, 9.862, 15.597], [-3.251, 11.172, 15.561], [-1.82, 8.489, 15.615], [-0.63, 5.767, 15.601], [-2.204, 4.892, 16.581], [-7.526, 15.559, 16.619], [-4.819, 10.267, 16.575], [-5.173, 6.622, 17.488], [1.449, 5.268, 17.528], [-7.866, 11.964, 17.504], [-3.76, 4.009, 17.59], [-9.105, 14.688, 17.605], [-6.399, 9.363, 17.559], [-1.706, 8.578, 17.709], [0.94, 3.231, 17.712], [-8.364, 9.926, 17.695], [-3.647, 9.162, 17.87], [-1.015, 3.792, 17.868], [-10.334, 10.476, 17.874], [-2.234, 6.534, 17.92], [0.438, 1.2, 17.93], [-4.878, 11.889, 17.905], [-2.58, 2.923, 18.873], [-7.909, 13.6, 18.86], [-5.221, 8.259, 18.841], [-1.572, 8.64, 19.816], [1.076, 3.315, 19.812], [-8.223, 9.982, 19.764], [-0.148, 6.05, 19.87], [-9.486, 12.716, 19.84], [-6.788, 7.37, 19.83], [-2.097, 6.607, 20.038], [0.562, 1.28, 20.019], [-4.743, 11.946, 19.976], [-4.045, 7.162, 20.137], [-1.396, 1.838, 20.153], [-6.713, 12.509, 20.119], [-2.607, 4.568, 20.236], [-7.967, 15.251, 20.206], [-5.261, 9.897, 20.189], [1.03, 4.963, 21.143], [-8.292, 11.615, 21.093], [-5.619, 6.271, 21.133]]}, "structure_relaxed_in_r2scan": {"lattice_angstrom": [[4.002, 4.002, 0.0], [-12.006, 12.006, 0.0], [-2.426, 1.263, 38.002]], "species": ["Ti", "Ti", "Ti", "Ti", "Ti", "Ti", "N", "N", "N", "Ti", "Ti", "Ti", "Ti", "Ti", "Ti", "N", "N", "N", "Ti", "Ti", "Ti", "Ti", "Ti", "N", "N", "N", "Ti", "Ti", "N", "Ti", "Ti", "Ti", "Ti", "Ti", "P", "P", "P", "P", "P", "P", "P", "In", "In", "In", "In", "In", "In", "P", "P", "P", "P", "P", "P", "Ga", "Ga", "Ga", "Ga", "Ga", "Ga", "P", "P", "P", "P", "P", "P", "In", "In", "In", "In", "In", "In", "P", "P", "P", "P", "P", "P", "Ga", "Ga", "Ga", "Ga", "Ga", "Ga", "P", "P", "P", "P", "P", "P", "In", "In", "In", "In", "In", "In", "P", "P", "P", "P", "P", "P", "Ga", "Ga", "Ga", "Ga", "Ga", "Ga", "P", "P", "P", "P", "P", "P", "In", "In", "In", "In", "In", "In", "P", "P", "P", "P", "P", "P", "Ga", "Ga", "Ga", "Ga", "Ga", "Ti", "Ga", "P", "P", "P", "P", "P", "P", "Ti", "Ti", "Ti", "Ti", "Ti", "Ti", "Ti", "Ti", "N", "N", "Ti", "N", "Ti", "Ti", "Ti", "N", "N", "N", "Ti", "Ti", "Ti", "Ti", "Ti", "Ti", "N", "N", "N", "Ti", "Ti", "Ti", "Ti", "Ti", "Ti", "N", "N", "N", "Ti", "Ti", "Ti", "Ti", "Ti", "Ti", "N", "N", "N", "Ti", "Ti", "Ti", "Ti", "Ti", "Ti", "N", "N", "N", "Ti", "Ti", "Ti", "Ti", "Ti", "Ti", "N", "N", "N", "Ti", "Ti", "Ti", "Ti", "Ti", "Ti", "N", "N", "N"], "cartesian_positions_angstrom": [[-7.303, 9.519, -15.88], [-6.094, 6.753, -15.943], [-8.792, 12.097, -15.884], [2.045, 2.851, -15.787], [-0.599, 8.158, -15.795], [0.508, 5.45, -15.815], [-2.559, 8.715, -15.725], [-9.262, 10.061, -15.684], [0.071, 3.408, -15.66], [-7.235, 14.594, -15.611], [-1.918, 3.866, -15.552], [-4.544, 9.253, -15.606], [-5.756, 12.017, -15.581], [-3.013, 6.648, -15.568], [-0.402, 1.366, -15.52], [-6.213, 8.363, -14.664], [-8.757, 13.74, -14.536], [0.539, 7.054, -14.424], [-2.425, 8.762, -13.648], [-9.077, 10.04, -13.59], [0.22, 3.453, -13.567], [-3.711, 11.427, -13.606], [-10.347, 12.956, -13.522], [-5.628, 11.994, -13.516], [-3.018, 6.736, -13.526], [-0.264, 1.427, -13.472], [-4.825, 7.487, -13.419], [-1.057, 6.283, -13.365], [-4.229, 9.441, -13.392], [-6.105, 10.035, -13.335], [3.295, 3.444, -13.256], [-7.485, 12.682, -13.358], [-3.486, 4.787, -13.242], [1.862, 6.026, -13.186], [-1.564, 4.084, -11.897], [-6.824, 14.714, -11.862], [-7.586, 9.322, -11.542], [-9.1, 12.16, -11.59], [1.654, 3.958, -11.568], [-6.359, 7.501, -11.575], [-1.159, 8.153, -11.544], [-1.847, 5.985, -10.089], [-1.97, 2.084, -10.047], [-9.928, 14.022, -9.885], [-6.132, 10.659, -9.788], [-6.001, 13.449, -9.723], [-1.984, 9.82, -9.72], [-3.855, 6.022, -8.404], [-0.003, 1.976, -8.423], [-4.079, 9.944, -8.345], [0.065, 6.031, -8.404], [-8.02, 14.014, -8.234], [-8.04, 10.039, -8.2], [-7.969, 7.98, -7.009], [-8.082, 12.021, -6.924], [-3.939, 4.013, -7.066], [-3.97, 7.981, -7.022], [-0.032, 0.02, -7.022], [0.029, 4.005, -7.098], [-6.003, 12.002, -5.704], [-10.076, 12.018, -5.669], [-1.95, 8.012, -5.738], [-5.97, 7.982, -5.709], [1.979, 4.01, -5.722], [-1.959, 4.002, -5.741], [-6.003, 10.005, -4.164], [-10.005, 10.005, -4.164], [-2.001, 6.003, -4.164], [-6.003, 6.003, -4.164], [-10.005, 14.007, -4.164], [-2.001, 2.001, -4.164], [-4.002, 10.005, -2.616], [-8.004, 10.005, -2.616], [0.0, 6.003, -2.616], [-4.002, 6.003, -2.616], [-8.004, 14.007, -2.616], [0.0, 2.001, -2.616], [-8.004, 8.004, -1.308], [-8.004, 12.006, -1.308], [-4.002, 4.002, -1.308], [-4.002, 8.004, -1.308], [0.0, 0.0, -1.308], [0.0, 4.002, -1.308], [-6.003, 12.006, 0.0], [-10.005, 12.006, 0.0], [-2.001, 8.004, 0.0], [-6.003, 8.004, 0.0], [2.001, 4.002, 0.0], [-2.001, 4.002, 0.0], [-6.003, 10.005, 1.549], [-10.005, 10.005, 1.549], [-2.001, 6.003, 1.549], [-6.003, 6.003, 1.549], [-10.005, 14.007, 1.549], [-2.001, 2.001, 1.549], [-4.002, 10.005, 3.098], [-8.004, 10.005, 3.098], [0.0, 6.003, 3.098], [-4.002, 6.003, 3.098], [-8.004, 14.007, 3.098], [0.0, 2.001, 3.098], [-8.004, 8.004, 4.406], [-8.004, 12.006, 4.406], [-4.002, 4.002, 4.406], [-4.002, 8.004, 4.406], [0.0, 0.0, 4.406], [0.0, 4.002, 4.406], [-6.021, 11.978, 5.69], [-10.017, 12.088, 5.72], [-1.982, 8.022, 5.708], [-6.013, 7.921, 5.692], [2.01, 4.05, 5.747], [-2.006, 3.96, 5.736], [-6.062, 14.031, 7.144], [-6.103, 9.925, 7.177], [-1.944, 6.01, 7.209], [-5.976, 5.968, 7.335], [1.973, 2.083, 7.334], [-1.94, 2.007, 7.395], [-4.128, 9.861, 8.706], [-8.122, 9.887, 8.727], [-3.887, 6.012, 8.862], [-7.949, 13.993, 8.806], [0.045, 2.175, 9.002], [-0.032, 5.893, 8.924], [-4.352, 11.822, 9.947], [-7.879, 11.892, 9.962], [-11.758, 12.043, 10.025], [-3.343, 3.986, 10.241], [-4.316, 8.025, 10.259], [-1.825, 6.643, 10.619], [-0.444, 4.107, 10.624], [-6.532, 7.92, 11.312], [-1.774, 8.935, 11.36], [-9.712, 11.991, 11.399], [-6.218, 11.407, 11.591], [2.715, 4.272, 11.731], [-3.618, 5.856, 12.094], [-0.482, 2.437, 13.03], [-4.319, 10.64, 12.982], [-1.617, 5.045, 13.0], [-5.702, 13.395, 13.083], [-3.02, 7.941, 13.116], [-11.315, 11.832, 13.074], [-9.588, 14.227, 13.219], [-0.217, 7.641, 13.15], [-2.306, 3.09, 13.234], [-7.633, 13.891, 13.271], [-6.797, 9.252, 13.282], [-4.84, 8.695, 13.308], [-5.527, 6.609, 13.314], [-8.056, 11.886, 13.374], [1.159, 5.104, 13.378], [-4.39, 12.306, 14.218], [0.838, 1.495, 14.267], [-1.736, 6.845, 14.3], [-3.332, 6.02, 15.294], [-2.195, 3.251, 15.287], [-7.538, 13.938, 15.308], [-4.79, 8.636, 15.3], [-5.948, 11.463, 15.331], [3.314, 4.712, 15.385], [-5.297, 6.562, 15.414], [1.332, 5.179, 15.444], [-7.957, 11.901, 15.442], [-9.96, 12.41, 15.524], [0.873, 3.137, 15.599], [-8.409, 9.878, 15.612], [-3.245, 11.153, 15.534], [-1.739, 8.518, 15.625], [-0.622, 5.756, 15.572], [-2.154, 4.911, 16.599], [-7.487, 15.585, 16.617], [-4.781, 10.292, 16.588], [-5.184, 6.643, 17.511], [1.449, 5.292, 17.535], [-7.873, 11.987, 17.52], [-3.684, 4.063, 17.641], [-9.03, 14.738, 17.646], [-6.327, 9.42, 17.619], [-1.644, 8.59, 17.718], [0.999, 3.247, 17.713], [-8.305, 9.939, 17.703], [-3.603, 9.129, 17.842], [-0.967, 3.766, 17.838], [-10.288, 10.441, 17.836], [-2.108, 6.544, 17.944], [0.559, 1.209, 17.936], [-4.75, 11.894, 17.921], [-2.5, 2.932, 18.883], [-7.829, 13.614, 18.87], [-5.15, 8.274, 18.858], [-1.54, 8.652, 19.827], [1.105, 3.332, 19.813], [-8.199, 10.001, 19.778], [-0.038, 6.102, 19.925], [-9.377, 12.768, 19.894], [-6.686, 7.424, 19.886], [-2.004, 6.613, 20.051], [0.66, 1.285, 20.023], [-4.651, 11.956, 19.995], [-3.966, 7.129, 20.096], [-1.314, 1.798, 20.129], [-6.631, 12.484, 20.105], [-2.449, 4.565, 20.244], [-7.809, 15.248, 20.217], [-5.115, 9.906, 20.204], [1.14, 4.967, 21.163], [-8.172, 11.621, 21.118], [-5.493, 6.269, 21.145]]}}], "notes_on_the_results": {"notes": ["in cells 1 and 2 the two interfaces together are rich in the semiconductor's anions, as the search could choose among a face's endings and add atoms; a real contact with fewer to draw on could have another barrier", "the search could add or remove atoms at the chemical potentials given, as if from a reservoir, and the interface energy includes what that gained; had the two crystals been their only source, with pure elements left over or the alloy's proportions shifted, the same cells would give 1.17 J/m², or less if those elements reacted in turn", "along (001) this ordered alloy is a stack of pure planes, and the search tried only three of each face's four endings, so which parent compound's layer meets the contact, and a surplus of up to a plane, may come from that limit or from only a slight preference"]}, "run_times": ["structure search with the learned potential PET-MAD, 7 runs (130 to 224 atoms): 550 to 1,039 s each on 16 vCPUs (AMD EPYC, Intel Xeon).", "r²SCAN relaxation in our DFT code, 2 runs (130 to 210 atoms): 198 to 639 s each on 16 vCPUs (AMD EPYC).", "r²SCAN single point in our DFT code (130 atoms): 468 s on 16 vCPUs (AMD EPYC).", "r²SCAN single point in our DFT code (210 atoms): 179 s on 60 vCPUs (AMD EPYC)."]}